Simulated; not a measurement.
{"formula": "MnRh14Cu", "space_group": "P4/mmm", "property": "Bader charges", "method": {"name": "r²SCAN, with Bader's analysis of the density", "program": "our DFT code", "known_error": "In our tests on over 100 crystals, our DFT code's and VASP's mean charges of an element differed by 0.01 e in the median, and by about 0.3 e at most, in perchlorates, where our DFT code's match a calculation with all the electrons."}, "notes": ["Sites are numbered by element in the order of the structure's list, and are given only where an element's atoms differ by 0.05 e or more.", "A Bader charge is not an oxidation state: in a salt it's usually smaller, and in an alloy it also counts how the atoms share the space.", "Our own script averages the atoms' charges, and gives any maximum of the density on a bond between two like atoms of a non-metal or metalloid to those atoms.", "Electrons between the atoms, as in an electride, count as an atom's unless the density has a maximum there.", "The remaining notes are on the crystal's structure and ground state.", "r²SCAN can give a metal moments that are too large, or that the real one lacks, and can choose the wrong order."], "values": {"mean_charges_e": {"Mn": 0.89, "Rh": -0.08, "Cu": 0.25}, "charges_of_unlike_sites_e": {"Rh1": 0.05, "Rh2": 0.03, "Rh3": -0.01, "Rh4": -0.18, "Rh5": -0.1}, "mean_basin_volumes_Å3": {"Mn": 9.8, "Rh": 14.1, "Cu": 10.5}}, "structure": {"cell": {"a": 5.36, "c": 7.589}, "sites": [["Mn", "1a", 0, 0, 0], ["Rh", "1b", 0, 0, 0.5], ["Rh", "1d", 0.5, 0.5, 0.5], ["Rh", "2e", 0, 0.5, 0.5], ["Rh", "2f", 0, 0.5, 0], ["Rh", "8r", 0.2501, 0.2501, 0.2501], ["Cu", "1c", 0.5, 0.5, 0]], "relaxed_in": "r²SCAN", "starting_structure": "a calculated one from the Alexandria database"}, "ground_state": {"method": "r²SCAN", "program": "our DFT code", "energy_above_hull_meV_per_atom": 34, "magnetic_order": "ferrimagnetic"}, "run_times": {"this_property": ["Our DFT code, r²SCAN single point with Bader charges (16 atoms, 1,200 k-points, spin-polarised): 3.2 min on 16 vCPUs (Intel Xeon)."]}}